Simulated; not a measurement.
{"step": "CH* → C* + H*", "face": "CoSi₂(111)", "about": "Part of a network of reactions for the thermal atomic layer deposition of CoSi2 on itself. The slab was cut from the crystal at rev-vdW-DF2's lattice (a = 5.349 Å), and is 10.7 Å thick, with its lowest 50% of atoms held and Si outermost. In rev-vdW-DF2 it had the lowest surface energy of 18 endings of 9 low-index faces that aren't polar, each in its smallest cell, at chemical potentials midway between those of the film's equilibria with its two neighbouring solids. In rev-vdW-DF2's tests of this slab with Cl, CO and an adatom, a finer k-mesh than the energies' moved an energy of adsorption by up to 0.02 eV (1.6%), a wider cell (where the site was the same) by 0.01 eV (1.2%), and more held layers by 0.09 eV (7.5%), where the percentages are of those energies' mean size.", "method": "Plane-wave PAW DFT in our DFT code. rev-vdW-DF2 made the structures and vibrations, from starts that learned potentials proposed, and r²SCAN+rVV10, optB88-vdW and RPBE are single points on those structures. optB88-vdW is close kin to rev-vdW-DF2, so their agreement shows little, and RPBE has no dispersion, so it binds large fragments too weakly. A star marks what is adsorbed. Each fragment is alone in its cell on a clean face, where a film that grows is crowded and rough. Energies are electronic, with no zero-point energy unless they say so. The slab is Co36Si72, with its lowest 54 atoms held, in a cell of 1.12 nm² by 25 Å, with a dipole correction. Its k-mesh is 2×2 shifted for structures and 3×3 shifted for energies, which are extrapolated from a Gaussian smearing of 0.2 eV. Each energy had a search for lower electronic states. rev-vdW-DF2's also tested for a magnet, and the other methods have spin only where it found one. Wavenumbers are with the slab held still, so by the reduced mass the stretch of a bond to one of its atoms is too low, by up to about half where that atom is much the lighter. Reactants and products are each at their lowest found, and apart, from runs that aren't among those timed here. Atoms count as bonded within 1.22 times the sum of their covalent radii plus 0.1 Å, and hollows of different stacking aren't told apart.", "search": "The learned potential PET-MAD began 18 scans and 40 guesses with the bonds half made, and refined the lowest, which it also tried at 24 other places. Another learned potential climbed from 32 copies of the lowest tops. DFT tried 2 of the lowest paths, and a lower one may exist. Moves between sites and conformers are taken to be faster than the step. One calculator jumped between all these structures, which is the likely cause of any warning on its trajectory's energy.", "known_errors": ["Against 15 barriers of small molecules on Ru, Rh, Ir and NiAl, derived from measurements (three are those of functionals that match molecular beams, one of them RPBE), the mean absolute error was 0.41 eV (46% of the mean size) in rev-vdW-DF2, 0.50 (55%) in r²SCAN+rVV10, 0.35 (39%) in optB88-vdW and 0.16 (18%) in RPBE. On average rev-vdW-DF2 put the 7 from the gas 0.56 eV (77%) too low, the 5 splittings on the surface 0.29 eV (31%) too low and the 3 recombinations 0.28 eV (22%) too high. In rev-vdW-DF2, 29 differences between them of over 0.2 eV (0.87 on average) were 58% off, and 86% had the right sign. So rev-vdW-DF2 missed our pass mark (0.2 eV and 25%, with differences under 50% off and 85% right in sign). RPBE met it. Trends between faces are barely tested. No measured case had a halogen, a precursor or a large ligand, or was on Mo or a silicide.", "A random 162 steps were searched again on PET-MAD alone, about three times as hard and from another seed. In rev-vdW-DF2 its top was over 0.1 eV lower (about 14% of a typical barrier) in 24, and that much higher in 11. Only 10 of the lower ones were converged saddles that lead to the products, and those were at most 0.5 eV lower.", "As a test of the program alone, VASP made r²SCAN+rVV10 single points on the same structures for 1099 steps of smaller fragments without spin. Its barriers differed from our DFT code's by a mean 0.004 eV (0.6% of their mean size), and by at most 0.03."], "outcome": "The top is a saddle that was converged on DFT's forces, with a negative curvature along its mode. DFT relaxations from its two sides gave the structures before and after it. Those could stop at 0.05 eV/Å, so either may be a shelf and no true minimum.", "top_above_the_reactants_eV": {"rev-vdW-DF2": 1.27, "r²SCAN+rVV10": 1.39, "optB88-vdW": 1.28, "RPBE": 1.32, "range": "0.12 eV, 9% of their mean size (0.12 eV without RPBE)"}, "reaction_energy_eV": {"rev-vdW-DF2": 0.58, "r²SCAN+rVV10": 0.6, "optB88-vdW": 0.56, "RPBE": 0.62, "range": "0.06 eV, 10% of their mean size (0.04 eV without RPBE)", "signs": "agree"}, "rates": {"about": "By transition-state theory, at kT/h over the highest in free energy of the top and the two sides, with no tunnelling, diffusion or count of equivalent paths. Where two fragments meet, a constant is per site, and is to be multiplied by both coverages. The adsorbate's atoms vibrate harmonically on a rigid slab, with imaginary modes and those under 50 cm⁻¹ raised to that, which understates the entropy of what is loosely bound.", "°C": [200, 300, 400], "forward": {"rev-vdW-DF2_zero_point_change_to_the_top_eV": -0.16, "rev-vdW-DF2_prefactor_over_the_top_at_300_°C_per_s": "1.6e+13", "log10_rate_constant_per_s": {"rev-vdW-DF2": [1.2, 3.4, 4.9], "r²SCAN+rVV10": [0.0, 2.4, 4.0], "optB88-vdW": [1.2, 3.3, 4.9], "RPBE": [0.7, 3.0, 4.6], "range": [1.2, 1.0, 0.9], "range_without_RPBE": [1.2, 1.0, 0.9]}}, "backward": {"rev-vdW-DF2_zero_point_change_to_the_top_eV": -0.05, "rev-vdW-DF2_prefactor_over_the_top_at_300_°C_per_s": "1.3e+13", "log10_rate_constant_per_s": {"rev-vdW-DF2": [6.2, 7.5, 8.4], "r²SCAN+rVV10": [5.2, 6.7, 7.7], "optB88-vdW": [6.0, 7.3, 8.2], "RPBE": [6.2, 7.4, 8.3], "range": [1.0, 0.8, 0.7], "range_without_RPBE": [1.0, 0.8, 0.7]}}}, "in_rev-vdW-DF2": {"apart": {"CH*": "C to 2 Co and 2 Si", "C*": "C to 2 Co and 2 Si", "H*": "H to 1 Co and 1 Si"}, "along_the_path": {"before": {"eV_against_the_top_on_the_structures_mesh": -1.28, "parting_C1–H2_Å": 1.09, "bonded": "C to 2 Co and 2 Si"}, "top": {"eV_against_the_top_on_the_structures_mesh": 0.0, "parting_C1–H2_Å": 1.63, "bonded": "C to 2 Co and 2 Si; H to 1 Co"}, "after": {"eV_against_the_top_on_the_structures_mesh": -0.43, "parting_C1–H2_Å": 2.55, "bonded": "C to 2 Co and 2 Si; H to 1 Co and 1 Si"}}, "at_the_top": {"bonds_to_the_slab_Å": {"C1–Co(s)": [1.83, 1.96], "C1–Si(s)": [1.84, 2.01], "H2–Co(s)": [1.55]}, "bader_charge_e": -1.52, "bader_charges_e": {"C1": -1.46, "H2": -0.06}, "work_function_eV": {"clean": 5.15, "with_it": 4.96}, "d_band_centre_of_the_bonded_atoms_when_clean_eV": -1.26, "largest_move_of_a_slab_atom_Å": 1.23, "wavenumbers_cm-1": "838i 295 413 469 772 1719", "structure_Å": "C1 0.00 0.00 -0.18; H2 1.09 0.69 0.81; Si(s) -0.13 1.53 -1.47; Co(s) -1.89 0.33 -0.56; Co(s) 1.75 0.40 -0.57; Si(s) -0.87 -1.33 0.74"}}, "notes_on_the_results": {"doubts": ["C* moves an atom of the slab by 1.04 Å, so it doesn't simply lie on the face as that was cut.", "The top moves an atom of the slab by 1.23 Å, so it doesn't simply lie on the face as that was cut."]}, "run_times": ["a search for a fragment's poses with the learned potential PET-MAD (110 atoms): 240 s on 16 vCPUs (AMD EPYC).", "a search for a step's saddles with the learned potential PET-MAD (110 atoms): 712 s on 16 vCPUs (AMD EPYC).", "rev-vdW-DF2 search for a saddle and its ends in our DFT code, with the learned potential PET-MAD choosing the steps (110 atoms): 780 s on 16 vCPUs (AMD EPYC).", "rev-vdW-DF2 relaxation of a slab in our DFT code (108 atoms): 32 s on 16 vCPUs (AMD EPYC).", "rev-vdW-DF2 single point on a slab in our DFT code, with a search for lower electronic states, 3 runs (108 to 110 atoms): 21 to 407 s each on 16 vCPUs (AMD EPYC).", "r²SCAN+rVV10 single point on a slab in our DFT code, with a search for lower electronic states, 2 runs (108 to 110 atoms): 135 to 214 s each on 16 vCPUs (AMD EPYC).", "optB88-vdW single point on a slab in our DFT code, with a search for lower electronic states, 2 runs (108 to 110 atoms): 38 to 72 s each on 16 vCPUs (AMD EPYC, Intel Xeon).", "RPBE single point on a slab in our DFT code, with a search for lower electronic states, 2 runs (108 to 110 atoms): 31 to 37 s each on 16 vCPUs (AMD EPYC).", "searches for saddles and their ends with a learned potential, and not DFT (110 atoms): 18 s on one shared H100.", "rev-vdW-DF2 force constants of an adsorbate by finite differences in our DFT code (110 atoms): 196 s on 16 vCPUs (AMD EPYC)."]}